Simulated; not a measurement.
{"formula": "TiFe2Pd9", "space_group": "P4/mmm", "property": "magnetocrystalline anisotropy and orbital moments", "method": {"name": "r²SCAN with spin–orbit coupling, in the projected form, by second variation, summed by tetrahedra", "program": "dft", "known_error": "On 20 ferromagnetic metals in our tests, given their measured structures and orders, it had the measured easy direction for 16 and the anisotropy constant within a factor of two for 10, but another order can reverse its sign. r²SCAN has no unique form for spins that can tilt. On 60 random magnets with small cells, in the DFT code but with smearing, older PAW data and coarser k-meshes, the spin–orbit part in its multicollinear form, which we trust less, differed from the projected form's by a median of 21%, and had the other sign for 6. In the projected form, second variation came within 10% of self-consistent runs for 56 of the 58 of those that had both."}, "notes": ["The anisotropy is for 0 K, and includes the dipolar energy. We haven't tested the orbital moments against measurements.", "An element's sites are numbered as they come in the structure.", "The remaining notes are on the crystal's structure and ground state.", "r²SCAN puts the magnetic metals Cr, Fe and Co too low in energy beside many of their compounds, so one that has been made can seem unstable, most of all where that element is among its competing phases.", "r²SCAN can give a metal moments that are too large, or that the real one lacks, and can choose the wrong order."], "caution": "Some of these results are doubtful; see the notes after them.", "structure": {"cell": {"a": 3.872, "c": 11.632}, "sites": [["Ti", "1a", 0, 0, 0], ["Fe", "2g", 0, 0, 0.3362], ["Pd", "1c", 0.5, 0.5, 0], ["Pd", "2e", 0, 0.5, 0.5], ["Pd", "2h", 0.5, 0.5, 0.3332], ["Pd", "4i", 0, 0.5, 0.1668]], "relaxed_in": "r²SCAN", "starting_structure": "a calculated one from the Alexandria database"}, "values": {"anisotropy_constant_MJ_per_m3": -0.074, "anisotropy_energy_meV_per_magnetic_atom": -0.041, "easy_plane_at_right_angles_to": "c", "direction_is_clear_of_the_k_point_error": true, "field_that_turns_it_out_of_the_plane_T": 0.31, "spin_magnetisation_T": 0.61, "orbital_moments_μB": {"spins along c": {"Ti": 0.002, "Fe": 0.067, "Pd1": 0.006, "Pd2": 0.039, "Pd3": 0.035, "Pd4": 0.016}, "spins along a": {"Ti": 0.006, "Fe": 0.064, "Pd1": 0.006, "Pd2": 0.04, "Pd3": 0.034, "Pd4": 0.016}}}, "ground_state": {"method": "r²SCAN", "program": "dft", "energy_above_hull_meV_per_atom": 7, "magnetic_order": "ferromagnetic"}, "notes_on_the_results": {"notes": ["Spin–orbit coupling is added to the collinear state by second variation. In r²SCAN the spin moments within atomic spheres are Fe 3.62, Pd1 0.09, Pd2 0.37, Pd3 0.32, Pd4 0.17 μB. The magnetic atoms are taken to be those of Fe.", "The spins lie in the plane at right angles to c. Along c they cost 0.041 meV per magnetic atom more, so K = −0.074 MJ/m³, to within about 0.032 from the k-points and how they are summed.", "In meV per magnetic atom, the energy along a less that along c is made of +0.0152 from spin–orbit coupling in second variation with smearing, −0.0210 from removing the smearing and −0.0347 from the dipolar fields between the atoms (without a sample's shape). Half the change in each element's spin–orbit energy is Ti −0.0016, Fe +0.0542, Pd −0.0358. That splits what two elements cause together equally between them, and would add up to the first part if second order were exact. The shares leave out what removing the smearing adds, so they are at best a rough guide to which element causes the anisotropy.", "Orbital moments are means over a site's atoms, projected on orthogonalised (Löwdin) atomic orbitals, in second variation, and positive where parallel to the atom's spin.", "As a magnet it has no easy axis, and so no magnetic hardness.", "The elements' parts nearly cancel, so second variation may be far off a self-consistent result.", "The dipolar part is summed over the spin density of the run without spin–orbit coupling. It leaves out each atom's field on itself, taking an atom to be all the points that lie nearest to it. With touching spheres as the atoms, it would be −0.0348 meV per magnetic atom, in place of −0.0347.", "In its projected form, r²SCAN sees the spin density only along the direction that is being tested, so a tilt of the spins away from that direction has no exchange field.", "The finest k-mesh has 2,304 points. The directions' energies are summed on it by tetrahedra, which have no smearing but converge more slowly with the k-mesh. The density, the spin and orbital moments and the elements' shares have a Gaussian smearing of 0.1 eV. The PAW data and the cutoff, of 561 eV, are the defaults of the DFT code."]}, "run_times": {"this_property": ["r²SCAN single point (12 atoms, 288 k-points, spin-polarised): 29 s on 4 vCPUs (Intel Xeon).", "NumPy and SciPy, dipolar sum over the spin density: 6 s on 4 vCPUs (Intel Xeon).", "r²SCAN single point with force-theorem magnetic anisotropy, continued from the converged state (12 atoms, 288 k-points, 2,304-point k-mesh for the non-self-consistent bands, spin-polarised): 4.6 min on 4 vCPUs (Intel Xeon).", "Together these used 21 vCPU-minutes."]}}